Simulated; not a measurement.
{"property": "capture of carriers at a defect's level", "host": "β-Si₃N₄", "formula": "Si3N4", "space_group": "P6_3/m", "defect": "Al on a site of Si next to Si on a site of N", "symbol": "Al_Si–Si_N", "level": "(+1/0)", "lies_on": "site 1 of N's 2 kinds (3 Si at a mean 1.73 Å in the crystal)", "series": ["Capture at the levels of Al_Si–Si_N in β-Si₃N₄", "Capture at the (+1/0) level of Al_Si in β-Si₃N₄, alone and with a neighbouring defect", "Capture at the (+1/0) level of Si_N in β-Si₃N₄, alone and with a neighbouring defect"], "method": "Every value is calculated by DFT, and not measured, in our plane-wave PAW DFT code. Each is under its method's name: the screened hybrid HSE06; DD-r²SCAN, which is r²SCAN with a share of 1/ε∞ = 0.248 of unscreened exact exchange; the middle-range hybrid HISS; or plain r²SCAN, whose gap is too narrow. The cell has 168 sites, on r²SCAN's lattice, with one mean-value k-point and smooth cutoffs centred on 480 eV (HSE06 and HISS) and 510 eV (DD-r²SCAN and r²SCAN). Each charge's start came from a search of many sites, shapes and spins in r²SCAN and HSE06, on an earlier build. HSE06 relaxed those starts. To find two states that a downhill path joins, one charge's structure is then given the other charge and relaxed. Each method relaxed both states at those spins, and followed each along the line through the minima, with closed shells kept unpolarised. Lower electronic states were searched for at both minima's structures, and not at the other points. The points take a looser SCF tolerance than the default, which moved a test's energy by under 0.2 meV. Where the carrier leaves its orbital on the defect, the difference of the two curves is extended as a straight line. Levels have Kumagai and Oba's correction (Phys. Rev. B 89, 195205), and count from that method's own band edges. The ions beyond the cell are added, as a second vibration that a point charge displaces, to the relaxation energies, Huang–Rhys factors, light, barriers and cross-sections. Cross-sections follow Alkauskas, Yan and Van de Walle (Phys. Rev. B 90, 075202), on each method's anharmonic curves. All take HSE06's electron–phonon coupling with the bands within 26 meV of the edge, uncorrected for the cell's charge, and a point charge's Sommerfeld factor at HSE06's harmonic mean mass. That analysis is by our own code. There is no spin–orbit coupling, dispersion term, vibrational entropy or narrowing of the gap by vibrations.", "lab_check": {"result": "This kind missed most of the marks that were set before it was compared with measurements. Only its levels passed. The figures are HSE06's, mostly for Si, Ge and GaN, and no gate oxide or silicon nitride was checked.", "levels": "Passed in HSE06 and DD-r²SCAN, and missed in the other two. 55 of 57 were found, and missed by 0.13 eV on average (10% of the gap), and by up to 0.67. DD-r²SCAN's missed by 0.13, HISS's by 0.18 and r²SCAN's by 0.28. Differences within a host missed by 0.14 eV, which is 90% of their mean size, though those over 0.2 eV had the right sign in 93% of pairs. The only three in oxides (Ga₂O₃ and ZnO) were all about 0.4 eV too shallow (34 to 71% of their depth). HSE06's gaps of GaN and AlN are 8% too narrow, and the other hybrids' 5 to 16% too wide. Oxides' gaps may be further off.", "relaxation_energies": "Missed. 20 were too large by 0.17 eV on average (53% of the measured mean), as an offset and not a factor, and the other hybrids' were larger still. In GaN about 0.07 eV of that comes from how the measured ones are defined. Changes within a host were good to 28%, and those over 0.1 eV had the right sign in 96% of pairs. Ten phonon energies were 37% too low, largely as they leave out the ions beyond the cell.", "light": "Missed. All 16 energies were too low, by 0.45 eV on average (17%; DD-r²SCAN's missed by 12% and HISS's by 11%) and by up to 1.3 in ZnO, though changes over 0.2 eV within a host all had the right sign. Ten widths in GaN were within 11% on average, but their order was unreliable.", "cross_sections": "Missed badly. 30 of 44 got a value. The 16 that release under three times their relaxation energy were off by a median factor of 10, and by up to 10⁵. The other 14 were off by a median factor of about 6,000, and by up to 10¹⁰ or more, nearly all too low, as were all 7 at attractive centres.", "barriers": "Missed. The cross-sections' own had a value for only 11, which missed by 0.02 eV on average, or as much as their size. Of the 16 classical barriers on the curves, 8 were under 0.1 eV, and the rest were 0.12 to 2.3 eV. So a high barrier or a small cross-section here doesn't show that the real capture is slow."}, "known_error": "A random sample, of 69 levels of 25 defects, was repeated in HSE06 in a cell about twice as large, at one k-point. In gaps over 2 eV the levels moved by 0.3% of the gap on average, the relaxation energies by 1.5% of their mean and the barriers by 5% of theirs. In narrower gaps those were 1.3%, 7% and 27%, the last mostly in a few cases. Cross-sections typically moved under twofold, but at worst by over 10⁵ (in Ge). By the later, fuller set of those repeats, about one in nine distances between the minima, and one in seven Huang–Rhys factors, moved by 10% or more. Searching 26 crossings in all coordinates changed their barriers by about 20% of their mean, and lowered 5 by over 0.1 eV. In a small cell, VASP's HSE06 repeated 172 sums of the two relaxation energies to 0.3% of their mean in the wider gaps, and to 0.5% in the narrower. In one more it ended in another electronic state, and was 55% higher. A barrier that rests on an extended curve is rough. Searching 61 defects again, with three times the random moves, found a lower state at 7 of their 183 stable charges (4%).", "definitions": "Q is the mass-weighted distance along the straight line from the higher charge's minimum (x = 0) to the lower's (x = 1). A charge's relaxation energy is its energy at the other's structure above its own minimum. Its phonon energy is from the cell's curvature along Q about that minimum, and its Huang–Rhys factor counts the phonons in its relaxation. A barrier on the curves is the least classical energy at which the two states meet, with the carrier at its band's edge. Tunnelling or a crossing off the line can make a real activation energy far lower, and a repulsive centre's field adds to it. Marcus's is (released − λ)²/4λ, for the mean relaxation energy λ, where the two are within twofold. A capture is inverted if it releases more than the final charge's relaxation energy. Light's energies are vertical ones, between the level and that band's edge. They're given where they lie in the gap and both charges keep the carrier on the defect, and don't show that it glows. A width is at half height, for a Gaussian. It takes one vibration along the line for all those in the cell, and so is narrower than they would give wherever soft and stiff ones both take part. A cross-section is for direct capture by many phonons alone, into one final structure, and is the coefficient over √(3kT/m), with the density-of-states mass. It leaves out capture through excited or hydrogen-like states, other vibrations, Auger capture and light, so a real one can be far larger. The carrier is taken to be in its band, though many oxides trap holes by themselves. A host's atom between the sites, with an empty site beside it, has sometimes just swung aside by about 1 Å, with its bonds whole. A small v is a vacancy.", "notes_with_values_in_HSE06_unless_they_name_another_method": ["Some of these results are doubtful; see the notes after them."], "band_gap_eV": {"HSE06": 5.77, "DD-r²SCAN": 6.95, "HISS": 6.62, "r²SCAN": 4.99}, "level_above_valence_band_eV": {"HSE06": 1.74, "DD-r²SCAN": 2.32, "HISS": 2.19, "r²SCAN": 1.22}, "distance_between_the_minima_u½Å": {"HSE06": 1.97, "DD-r²SCAN": 1.85, "HISS": 1.77, "r²SCAN": 1.94}, "longest_move_of_an_atom_Å": {"HSE06": 0.28, "DD-r²SCAN": 0.27, "HISS": 0.25, "r²SCAN": 0.28}, "part_of_each_relaxation_energy_from_ions_beyond_the_cell_eV": 0.21, "states": [{"charge": 1, "net_spin_μB": 1, "structure_in_HSE06": "One Al lies 0.80 Å from a 4-fold site of Si, with 3 N at 1.77 to 1.79 Å and 1 Si at 2.49 Å. One Si lies 0.63 Å from a 3-fold site of N, with 1 N at 1.91 Å, 2 Si at 2.21 Å and 1 Al at 2.49 Å. Those two atoms are 2.49 Å apart.", "relaxation_energy_eV": {"HSE06": 0.88, "DD-r²SCAN": 0.93, "HISS": 0.95, "r²SCAN": 0.82}, "phonon_energy_meV": {"HSE06": 35, "DD-r²SCAN": 39, "HISS": 42, "r²SCAN": 35}, "Huang_Rhys_factor": {"HSE06": 20.0, "DD-r²SCAN": 20.0, "HISS": 19.0, "r²SCAN": 19.0}}, {"charge": 0, "net_spin_μB": 0, "structure_in_HSE06": "One Al lies 0.52 Å from a 4-fold site of Si, with 3 N at 1.79 to 1.82 Å and 1 Si at 2.26 Å. One Si lies 0.59 Å from a 3-fold site of N, with 1 N at 1.96 Å, 2 Si at 2.17 to 2.18 Å and 1 Al at 2.26 Å. Those two atoms are 2.26 Å apart.", "relaxation_energy_eV": {"HSE06": 1.1, "DD-r²SCAN": 1.13, "HISS": 1.14, "r²SCAN": 1.06}, "phonon_energy_meV": {"HSE06": 49, "DD-r²SCAN": 53, "HISS": 55, "r²SCAN": 49}, "Huang_Rhys_factor": {"HSE06": 20.0, "DD-r²SCAN": 19.0, "HISS": 19.0, "r²SCAN": 19.0}}], "electron_capture": {"reaction": "Al_Si–Si_N(+1) + e⁻ → Al_Si–Si_N(0)", "centre": "attractive", "energy_released_eV": {"HSE06": 4.03, "DD-r²SCAN": 4.63, "HISS": 4.43, "r²SCAN": 3.77}, "barrier_rests_on_an_extended_curve_in": "HSE06, DD-r²SCAN, HISS and r²SCAN", "barrier_on_the_curves_eV": {"DD-r²SCAN": "over 2.5", "HISS": "over 2.5"}, "Marcus's_barrier_eV": {"HSE06": 2.34, "DD-r²SCAN": "over 2.5", "HISS": "over 2.5", "r²SCAN": 2.12}, "emitted_light_eV": {"HSE06": 2.93, "DD-r²SCAN": 3.5, "HISS": 3.29, "r²SCAN": 2.71}, "its_width_at_0_K_eV": {"HSE06": 0.6, "DD-r²SCAN": 0.62, "HISS": 0.63, "r²SCAN": 0.6}, "absorbed_light_that_frees_the_carrier_eV": {"HSE06": 4.91, "DD-r²SCAN": 5.56, "HISS": 5.38, "r²SCAN": 4.59}, "doubts_on_the_cross_section": "In HSE06 the capture releases over three times its relaxation energy, where one vibration gives far too little, and other routes usually take over. An attractive centre often captures much faster through its hydrogen-like states.", "direct_multiphonon_cross_section_at_300_K_cm²": {"HSE06": "under 1e-24", "DD-r²SCAN": "under 1e-24", "HISS": "under 1e-24", "r²SCAN": "under 1e-24"}, "in_HSE06": {"coupling_eV_per_u½Å": 0.0069, "coupling_taken_at": "Al_Si–Si_N(0)", "Sommerfeld_factor_at_300_K": 14.0}}, "hole_capture": {"reaction": "Al_Si–Si_N(0) + h⁺ → Al_Si–Si_N(+1)", "centre": "neutral", "energy_released_eV": {"HSE06": 1.74, "DD-r²SCAN": 2.32, "HISS": 2.19, "r²SCAN": 1.22}, "barrier_on_the_curves_eV": {"r²SCAN": 0.07}, "Marcus's_barrier_eV": {"HSE06": 0.14, "DD-r²SCAN": 0.4, "HISS": 0.32, "r²SCAN": 0.02}, "emitted_light_eV": {"HSE06": 0.86, "DD-r²SCAN": 1.39, "HISS": 1.24, "r²SCAN": 0.39}, "its_width_at_0_K_eV": {"HSE06": 0.53, "DD-r²SCAN": 0.55, "HISS": 0.57}, "absorbed_light_that_frees_the_carrier_eV": {"HSE06": 2.84, "DD-r²SCAN": 3.45, "HISS": 3.33, "r²SCAN": 2.28}, "direct_multiphonon_cross_section_at_300_K_cm²": {"HSE06": 1.2e-18, "DD-r²SCAN": 4e-21, "HISS": 3.1e-20, "r²SCAN": 4e-17}, "its_range_among_the_hybrids_in_decades": 2.5, "in_HSE06": {"coupling_eV_per_u½Å": 0.0038, "coupling_taken_at": "Al_Si–Si_N(+1)", "Sommerfeld_factor_at_300_K": 1.0, "coefficient_at_300_K_cm³_per_s": 1.4e-11, "cross_section_cm²": {"150 K": 1.2e-18, "450 K": 1.5e-18}, "its_activation_energy_near_300_K_eV": 0.01}}, "agreement_between_methods": {"the_level_lies": {"in the gap's lower half": "HSE06, DD-r²SCAN, HISS and r²SCAN"}, "the_lower_barrier_on_the_curves_is": {"the hole's": "HSE06, DD-r²SCAN, HISS and r²SCAN"}, "the_electron's_capture_is": {"inverted": "HSE06, DD-r²SCAN, HISS and r²SCAN"}, "the_hole's_capture_is": {"inverted": "HSE06, DD-r²SCAN, HISS and r²SCAN"}, "range_of_λ_among_the_hybrids_as_percent_of_its_mean": 6}, "atoms_in_HSE06": {"orbital_that_takes_the_carrier": "By Löwdin's projections at x = 0.5 and one k-point, which can make like atoms differ, it has 50% on Si1 (mostly p), 9% on N3 (mostly p), 8% on N2 (mostly p) and 7% on Al1 (mostly p), and 2% on the half of the atoms that is furthest from the defect.", "bonds_and_near_distances_that_change_most_Å_from_+1_to_0": ["Al1–Si1 2.492 → 2.259", "N4–Si1 1.914 → 1.958", "Si2–Si1 2.210 → 2.171", "N3–Si4 1.708 → 1.673", "Si5–N2 1.706 → 1.673", "Si3–Si1 2.210 → 2.178"], "columns": "atom | place at x = 0, in Å from the defect's middle | move to x = 1, in Å | moments at x = 0 and 1, in μB", "nearest_atoms": ["Al1 | -0.97 0.72 -0.32 | 0.21 -0.19 0.03 | 0.11 0.00", "Si1 | 0.97 -0.72 0.32 | 0.04 -0.05 -0.04 | 0.41 0.00", "N1 | -0.39 1.32 -1.88 | -0.05 0.01 0.01 | 0.02 0.00", "N2 | -1.91 -0.79 -0.31 | -0.08 0.02 -0.01 | 0.08 0.00", "N3 | -0.44 1.34 1.28 | -0.12 0.06 0.01 | 0.09 0.00", "N4 | 1.05 -0.81 2.23 | 0.01 0.01 0.01 | 0.01 0.00", "Si2 | 0.82 -2.84 -0.28 | 0.05 -0.02 0.01 | 0.04 0.00", "Si3 | 2.93 0.10 -0.28 | 0.01 -0.04 0.01 | 0.04 0.00", "N5 | -1.36 3.33 -0.31 | 0.02 0.12 0.00 | 0.00 0.00", "Si4 | -0.51 3.04 1.20 | -0.04 0.02 -0.01 | 0.01 0.00", "Si5 | -2.59 -1.31 -1.78 | -0.02 0.01 0.00 | 0.01 0.00"]}, "curves_in_HSE06": {"columns": "x | Q in u½Å | the cell's energy in eV above its own minimum, of Al_Si–Si_N(+1) | of Al_Si–Si_N(0). Brackets mark a point that the curve leaves out, as one charge's electrons are changing their state there or before it, and a dash one that wasn't obtained.", "points": ["-2.05 | -4.03 | 2.631 | (5.756)", "-1.54 | -3.04 | 1.426 | (4.410)", "-1.03 | -2.02 | 0.608 | 3.017", "-0.48 | -0.95 | 0.132 | 1.770", "0.00 | 0.00 | 0.000 | 0.893", "0.25 | 0.49 | 0.037 | 0.531", "0.50 | 0.99 | 0.154 | 0.250", "0.75 | 1.48 | 0.361 | 0.066", "1.00 | 1.97 | 0.670 | 0.000", "1.37 | 2.70 | 1.346 | 0.165", "1.70 | 3.34 | 2.195 | 0.623", "2.02 | 3.98 | (3.285) | 1.419", "2.35 | 4.63 | – | 2.618"]}, "host_crystal": {"primitive_cell_Å": ["0.0000 0.0000 -2.9061", "3.8027 -6.5865 0.0000", "-7.6055 0.0000 0.0000"], "supercell_matrix": [[0, 2, 1], [0, 1, -1], [-4, -1, 0]], "nearest_image_Å": 13.2, "means_over_directions_in_r²SCAN": {"optical_permittivity": 4.02, "static_permittivity": 7.75, "mean_longitudinal_optical_phonon_meV": 130}, "masses_of_one_band_and_valley_in_HSE06": {"electron": {"density_of_states": 0.71, "harmonic_mean": 0.47}, "hole": {"density_of_states": 1.0, "harmonic_mean": 0.96}}}, "notes_on_the_results": {"notes_with_values_in_HSE06_unless_they_name_another_method": ["Al_Si–Si_N(+1) is never the lowest charge (a negative U), by at least 0.06 eV: +2 and 0 are equal at 1.80 eV from the valence band's edge.", "In the search for starts this pair at 0 lay above its separated parts at every Fermi level, so there it isn't bound, and would last only while they can't move."]}, "run_times": ["HSE06 relaxation and search for lower electronic states in our DFT code, 3 runs (168 atoms): 17 to 21 s each on one H100.", "HSE06 in our DFT code: both charges' relaxations, the points of both curves, and the searches for lower electronic states (168 atoms): 117 s on one H100.", "HSE06 relaxation of the perfect supercell, and band edges in the primitive cell, in our DFT code (168 atoms): 27 s on one H200.", "HSE06 electron–phonon couplings with the band edges in our DFT code (168 atoms): 100 s on one H100.", "DD-r²SCAN in our DFT code: both charges' relaxations, the points of both curves, and the searches for lower electronic states (168 atoms): 159 s on one H100.", "DD-r²SCAN relaxation of the perfect supercell, and band edges in the primitive cell, in our DFT code (168 atoms): 17 s on one H200.", "HISS in our DFT code: both charges' relaxations, the points of both curves, and the searches for lower electronic states (168 atoms): 238 s on one H100.", "HISS relaxation of the perfect supercell, and band edges in the primitive cell, in our DFT code (168 atoms): 37 s on one H200.", "r²SCAN in our DFT code: both charges' relaxations, the points of both curves, and the searches for lower electronic states (168 atoms): 474 s on 32 vCPUs (AMD EPYC 9755).", "r²SCAN relaxation of the perfect supercell, and band edges in the primitive cell, in our DFT code (168 atoms): 12 s on 32 vCPUs (AMD EPYC)."]}